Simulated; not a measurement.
{"formula": "CaBi2", "space_group": "Cmcm", "property": "Raman spectrum", "method": {"name": "harmonic modes at Γ, from force constants by displacements in r²SCAN+rVV10", "program": "The DFT code, with our own scripts for the modes and their symmetries", "known_error": "In our tests on 8 metals, half of 23 measured Raman lines were met within 2.1%, but three were 13 to 15% off."}, "notes": ["Only a few kinds of bond are examined in naming a mode's motion, so it may also stretch others.", "The lines' areas aren't calculated.", "The k-points can move a metal's low modes far: in our tests a denser mesh raised one by half in one metal, and made a large imaginary one real in another.", "The vibrations are calculated without spin–orbit coupling, which can shift them with such heavy atoms."], "caution": "Some of these results are doubtful; see the notes after them.", "values": {"lines_allowed_by_symmetry": 9, "strongest_line_cm-1": null, "strongest_line_percent_of_area": null, "strongest_line_efficiency_1e-9_per_cm_per_sr": null, "total_efficiency_1e-9_per_cm_per_sr": null, "lines": [{"frequency_cm-1": 34, "symmetry": "B1g", "kinetic_energy_and_motion": "Bi 91%; stretches Bi–Bi"}, {"frequency_cm-1": 56, "symmetry": "B1g", "kinetic_energy_and_motion": "Bi 98%; stretches Bi–Bi"}, {"frequency_cm-1": 63, "symmetry": "B3g", "kinetic_energy_and_motion": "Bi 99%; stretches Bi–Bi"}, {"frequency_cm-1": 66, "symmetry": "Ag", "kinetic_energy_and_motion": "Bi 99%"}, {"frequency_cm-1": 76, "symmetry": "B3g", "kinetic_energy_and_motion": "Bi 86%; stretches Bi–Bi"}, {"frequency_cm-1": 94, "symmetry": "Ag", "kinetic_energy_and_motion": "Bi 93%; stretches Bi–Bi"}, {"frequency_cm-1": 145, "symmetry": "B3g", "kinetic_energy_and_motion": "Ca 85%; stretches Ca–Bi"}, {"frequency_cm-1": 153, "symmetry": "Ag", "kinetic_energy_and_motion": "Ca 92%; stretches Ca–Bi"}, {"frequency_cm-1": 167, "symmetry": "B1g", "kinetic_energy_and_motion": "Ca 89%; stretches Ca–Bi"}], "optical_modes_by_where_symmetry_allows_them": {"Raman": "3Ag + 3B1g + 3B3g", "infrared": "2B1u + 2B2u + 2B3u"}}, "structure": {"cell": {"a": 4.734, "b": 17.195, "c": 4.503}, "sites": [["Ca", "4c", 0, 0.1003, 0.25], ["Bi", "4c", 0, 0.4359, 0.25], ["Bi", "4c", 0, 0.7418, 0.25]], "relaxed_in": "r²SCAN+rVV10", "starting_structure": "a measured one from the Crystallography Open Database"}, "ground_state": {"method": "r²SCAN+rVV10", "program": "dft", "energy_above_hull_meV_per_atom": 0, "magnetic_order": "none"}, "notes_on_the_results": {"notes": ["In r²SCAN+rVV10 the crystal has no gap, so any laser would be in resonance.", "A separate calculation of its harmonic spectrum, by frozen waves, found no imaginary mode at its own wavevectors.", "The remaining notes are on the crystal's structure and ground state.", "An estimate puts this formula's other structure higher. It rests on a stored DFT result in the DFT code's r²SCAN, shifted by a fit to the scale of the DFT code's r²SCAN+rVV10. Only the shift depends on a structure that a learned potential relaxed."]}, "run_times": {"this_property": ["r²SCAN+rVV10 finite-difference Γ-point phonons with their ground state (6 atoms, 512 k-points): 2.9 min on 16 vCPUs (AMD EPYC)."]}}